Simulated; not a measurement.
{"formula": "Rh5InAl4", "space_group": "P4/mmm", "property": "optical response and colour of a metal", "method": {"name": "r²SCAN", "program": "dft", "known_error": "In our tests on 21 metals, its reflectance near 633 nm missed the measured one by 4 percentage points in the median, but by 19 to 28 in copper, TiN and AuAl₂, and in an earlier test by 38 in VN."}, "notes": ["The spectrum is that of independent particles, without local fields or spin–orbit coupling. The free electrons' damping isn't calculated, but taken as 0.1 eV. The transitions between bands are smeared by 0.1 eV, and their lifetimes, which would smooth peaks and dips, are left out.", "A reflectance is a flat surface's at normal incidence, and the colour is that of its mirror reflection in daylight. They and ε are means over polarisations. The film is free-standing and has that mean ε, and the sunlight is AM1.5G. The sphere is far smaller than the wavelength, and a value for a range is a mean over photon energy.", "The lowest plasmon is taken as the first energy at which ε₁ rises through zero with an ε₂ under 2, or under 5 if that zero is sharp. The strongest peak of energy loss can lie far higher. Over 8 eV ε₁ often grazes zero, so the plasmon can be many eV wide, and another zero could have counted. Its energy hasn't been tested against measurement."], "structure": {"cell": {"a": 2.971, "c": 15.715}, "sites": [["Rh", "1a", 0, 0, 0], ["Rh", "2g", 0, 0, 0.1892], ["Rh", "2g", 0, 0, 0.3791], ["In", "1d", 0.5, 0.5, 0.5], ["Al", "2h", 0.5, 0.5, 0.0958], ["Al", "2h", 0.5, 0.5, 0.2881]], "relaxed_in": "r²SCAN", "starting_structure": "a calculated one from the Alexandria database"}, "values": {"unscreened_plasma_energy_of_free_electrons_eV": 4.63, "least_unscreened_plasma_energy_over_polarisations_eV": 4.57, "polarisation_of_plasmon_and_onset": "none, as they are those of the mean ε", "lowest_plasmon_eV": 19.34, "interband_onset_eV": null, "reflectance_percent": {"450 nm": 44, "550 nm": 48, "633 nm": 51, "650 nm": 52}, "permittivity_at_633_nm": {"ε1": -0.72, "ε2": 15}, "interband_ε2": {"0.5 eV": 22, "0.75 eV": 25, "1 eV": 28, "1.25 eV": 26, "1.5 eV": 22, "2 eV": 15, "3 eV": 11, "5 eV": 5.4}, "plasmonic_quality_−ε1/ε2_at_633_nm": 0.05, "colour_CIELAB": {"L*": 75, "a*": 0, "b*": 4, "C*": 4}, "sunlight_absorbed_by_an_opaque_piece_percent": 45, "daylight_through_a_10_nm_film_percent": 31, "width_of_hyperbolic_range_eV": 0.0, "absorption_of_a_small_sphere_in_water_um2_per_um3": {"400 to 700 nm": 19, "700 to 1350 nm": 6.0}, "mean_interband_ε2_from_800_to_2500_nm": 25}, "ground_state": {"method": "r²SCAN", "program": "dft", "energy_above_hull_meV_per_atom": 4, "magnetic_order": "none"}, "notes_on_the_results": {"notes": ["The free electrons' plasma energy is 4.63 eV (4.7 across c and 4.6 along c). The mean ε₁ first rises through zero at 2.06 eV, but with an ε₂ of 15 that is too damped to count as a plasmon. The lowest zero that is sharp, or has little loss, is the plasmon at 19.34 eV.", "Up to 8 eV, the mean ε₂ of the transitions between bands has local peaks of 28 at 1.0 eV and 8.5 at 6.4 eV. It is already over 1 at 0.3 eV, the lowest energy that is looked at, so no onset is given. A clear window, in which it stays under 1 just above the plasmon, is looked for only where the plasmon lies under 5 eV.", "At 633 nm, by axis, ε is 2.0 + 16i across c and −6.1 + 13i along c. Depending on the polarisation, it reflects 48% across c and 58% along c, a contrast of 10 points.", "Between 0.5 and 5 eV, a small sphere of it in water absorbs with its most prominent peak at 4.68 eV, where its cross-section for each volume is 54 μm² per μm³ and ε is 0.31 + 6.2i for the polarisation that absorbs most. The sphere's plasmon needs ε₁ near −3.5 and a small ε₂.", "From 0.97 eV to 2.83 eV, ε₁ is negative for one polarisation and positive for another, and that is the widest of several such stretches. But to count as hyperbolic it has to be larger in size than ε₂ in both, and no such range is 0.05 eV wide. Within that stretch it comes nearest at 2.40 eV, where ε is 2.3 + 14i across c and −3.7 + 12i along c."]}, "run_times": {"this_property": ["r²SCAN single point with independent-particle optics (10 atoms, 400 k-points, 69 empty bands, k·p interpolation between the k-points): 16 min on 4 vCPUs (AMD EPYC)."]}}